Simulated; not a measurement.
{"formula": "Mn3Ta2O8", "space_group": "I4_1/a", "property": "relaxed structure and ground state", "method": {"name": "PBE0", "program": "dft", "in_general": "The crystal is relaxed with density functional theory in a plane-wave PAW code, using PBE0, a hybrid functional with a quarter of exact exchange, with spin. DFT starts from a learned potential's guess (PET-MAD or PET-OMat) where that lies near the starting structure, and from the starting structure too where the guess goes far. A few collinear magnetic orders are tried wherever a moment survives, and the relaxation keeps the starting symmetry unless such an order lowers it. All this is at 0 K, for perfectly ordered crystals, without zero-point energy, spin–orbit coupling, a Hubbard U or long-range dispersion forces. Here r²SCAN relaxes each crystal first and searches its magnetic orders. PBE0 then relaxes it again on a coarser k-mesh, and its energy is corrected to the usual mesh by the change that r²SCAN shows between the two. In HSE06, where we tested it, that leaves an error of about 2 meV per atom in an insulator, and up to 20 in a metal. Where both functionals give a crystal no moments and a gap of over 0.15 eV, and r²SCAN shows that the coarser mesh displaces its structure, that is corrected in the same way."}, "structure": {"origin_choice": 2, "cell": {"a": 11.272, "c": 9.816}, "sites": [["Mn", "4a", 0, 0.25, 0.125], ["Mn", "4b", 0, 0.25, 0.625], ["Mn", "16f", 0.1114, 0.0441, 0.4075], ["Ta", "16f", 0.0751, 0.0532, 0.8697], ["O", "16f", 0.0374, 0.3971, 0.0199], ["O", "16f", 0.0521, 0.3775, 0.4689], ["O", "16f", 0.065, 0.4479, 0.7555], ["O", "16f", 0.173, 0.4586, 0.2475]], "relaxed_in": "PBE0", "starting_structure": "a measured one from the Crystallography Open Database", "before_relaxation": {"space_group": "I4_1/a", "origin_choice": 2, "cell": {"a": 11.213, "c": 9.772}, "sites": [["Mn", "4a", 0, 0.25, 0.125], ["Mn", "4b", 0, 0.25, 0.625], ["Mn", "16f", 0.1206, 0.0479, 0.4031], ["Ta", "16f", 0.0776, 0.0562, 0.8703], ["O", "16f", 0.0371, 0.3971, 0.0187], ["O", "16f", 0.0491, 0.379, 0.4598], ["O", "16f", 0.0589, 0.4478, 0.7507], ["O", "16f", 0.1828, 0.4632, 0.2421]]}}, "values": {"volume_Å3_per_atom": 11.99, "density_g_per_cm3": 6.97, "formation_energy_eV_per_atom": -2.532, "band_gap_eV": 4.58, "least_direct_gap_eV": 4.61, "magnetic_order": "antiferromagnetic", "net_spin_moment_μB_per_formula_unit": 0.0, "largest_atomic_spin_moment_μB": 4.28}, "measured": ["Measured at 100 K: a = 11.213 Å and c = 9.772 Å (Rickert et al., Inorganic Chemistry, 2015; COD 4343261). The relaxed volume is 1.5% larger. In the measured cell, the relaxed fractional coordinates put every atom within 0.14 Å of its measured place."], "notes_on_the_results": {"notes": ["Relaxed Mn₃Ta₂O₈: space group I4_1/a, 52 atoms in the primitive cell, 11.99 Å³ per atom, 6.97 g/cm³", "Neighbours: Mn1 has 4 O at 2.00 Å [MnO₄ tetrahedron, angles 105 to 118°]. Mn2 has 8 O (4 at 2.18 and 4 at 2.67 Å). Mn3 has 7 O at 2.00 to 2.87 Å. Ta has 6 O at 1.92 to 2.11 Å [TaO₆ octahedron, angles 74 to 107°]. O1 has 2 Mn at 2.00 and 2.61 Å and 2 Ta at 2.02 and 2.11 Å. O2 has 1 Ta at 1.94 Å and 3 Mn (1 at 2.13, 1 at 2.18 and 1 at 2.33 Å). O3 has 1 Ta at 1.94 Å and 3 Mn (1 at 2.00, 1 at 2.05 and 1 at 2.67 Å). O4 has 2 Ta at 1.92 and 2.01 Å (152° apart) and 2 Mn at 2.62 and 2.87 Å. The shortest Mn–Mn distance is 3.25 Å, Ta–Ta 3.29 Å and Mn–Ta 3.32 Å.", "Formation energy: −2.532 eV per atom, from antiferromagnetic δ-Mn (space group Im-3m, not its usual form), bcc Ta (space group Im-3m) and O₂ molecules.", "Magnetism: antiferromagnetic, with no net moment. Spins are opposed in all of the Mn3–Mn3 pairs at 3.25 Å and in all at 3.38 Å. The moments within atomic spheres, whose radii are about 0.4 of each atom's shortest bond and so grow with it, are Mn1 ±3.98, Mn2 ±4.28, Mn3 ±4.06, O1 ±0.04 μB. r²SCAN searched the magnetic orders from 53 collinear starts, and its best with opposed spins was then relaxed in PBE0, as were parallel spins. In PBE0 it lies 27 meV per Mn below them. In r²SCAN itself, the best order with opposed spins lies 36 meV per Mn below parallel spins.", "r²SCAN had relaxed the crystal to 11.89 Å³ per atom.", "Band gap (PBE0): 4.58 eV, indirect, from the zone-boundary point k = (0.5, 0.5, 0.5) to Γ. The least direct gap is 4.61 eV, at Γ. On this structure r²SCAN's gap is 2.36 eV, and its least direct gap is 2.38 eV. Here k is in the reciprocal axes of the conventional cell."]}, "run_times": {"this_calculation": ["The learned potential PET-OMat, first guess at the structure, which DFT may not use (52 atoms): 11 s on 4 vCPUs (Intel Xeon).", "r²SCAN single point, 59 runs (52 atoms, spin-polarised): from 9 s to 81 s (both of those: 16 k-points, light settings) on 16 vCPUs, summing to 27 min.", "r²SCAN single point, 2 runs (52 atoms, 2×2×2 k-mesh, spin-polarised): 22 to 30 s each on 4 vCPUs (Intel Xeon).", "r²SCAN relaxation, 3 runs (52 atoms, 3×3×3 k-mesh, spin-polarised): from 30 s (7 steps) to 3.0 min (10 steps) on 16 vCPUs, summing to 4.5 min.", "PBE0 single point, 2 runs (52 atoms, 2×2×2 k-mesh, spin-polarised): 1.9 to 2.3 min each on 32 vCPUs (Intel Xeon).", "PBEsol+U single point, 2 runs (52 atoms, 4 k-points, spin-polarised): 1.7 to 2.0 min each on 4 vCPUs (Intel Xeon).", "PBE0 single point, 2 runs (52 atoms, 2×2×2 k-mesh, spin-polarised): 7.4 to 9.8 min each on 32 vCPUs (Intel Xeon).", "PBE0 relaxation, 2 runs (52 atoms, 2×2×2 k-mesh, spin-polarised, 6 steps): 1.9 to 4.8 min each on 32 vCPUs.", "r²SCAN single point with band energies, 2 runs (52 atoms, 4×4×4 k-mesh, spin-polarised): 62 s (bands at 22 k-points) and 2.5 min (bands at 27 k-points) on 16 vCPUs.", "PBE0 single point with band energies (52 atoms, 16 k-points, bands at 1 k-point, spin-polarised): 2.0 min on 32 vCPUs (AMD EPYC).", "Together these used 26 vCPU-hours."]}}